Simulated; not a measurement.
{"formula": "RbNaUCl6", "space_group": "P-31c", "property": "electric field gradients and quadrupole couplings", "method": {"name": "r²SCAN+U (U = 1 eV on uranium)", "program": "dft", "known_error": "In our tests on 74 crystals, none a known magnet or with a U, 83 quadrupole couplings lay typically 10% from the measured ones, but small ones can be far off, and in four salts with nearly degenerate d orbitals Fe's Mössbauer splittings were mostly 1.6 to 3 times too large."}, "notes": ["The gradients are for atoms at rest. Vzz is the tensor's principal value of largest size. A coupling is the size of eQVzz/h, for the isotope's tabulated quadrupole moment Q (Stone, IAEA, INDC(NDS)-0833, 2021).", "Spin–orbit coupling is left out, which can move the gradients at and beside U. In our tests it moved some heavy elements' by next to nothing, and Bi's in Bi₂Se₃ by over half.", "The gradients are those of the magnetic state, whose order, uneven filling of the orbitals or slight distortion can give a site a gradient or an asymmetry that the structure's symmetry forbids. Where it makes a site's atoms differ, the largest is given. An NQR line leaves out the hyperfine field of that order, which would split it.", "The remaining notes are on the crystal's structure and ground state.", "The ground state's moments on uranium are the spins alone, without the orbital moments that spin–orbit coupling brings. The real moments on uranium, and their order, may be quite different, or they may vanish.", "In our tests on UO₂, CeO₂ and CeF₃, the gap in r²SCAN+U was about 1 to 3 eV too narrow (against the measured gaps in Chen and Kaltsoyannis, J. Phys. Chem. C 126, 11426, 2022; Lukens et al., Chemical Science, 2023; and Itoh et al., Journal of Luminescence, 2009).", "With spin–orbit coupling a gap in r²SCAN+U is usually too narrow, so it needn't be nearer the real one than the gap without.", "r²SCAN+U can choose the wrong magnetic order, or give one to a crystal that really has none."], "caution": "The crystal's structure or ground state is in some doubt; see the notes after the results.", "structure": {"cell": {"a": 7.103, "c": 14.207}, "sites": [["Rb", "2b", 0, 0, 0], ["Na", "2c", "1/3", "2/3", 0.25], ["U", "2d", "2/3", "1/3", 0.25], ["Cl", "12i", 0.018, 0.3778, 0.6422]], "relaxed_in": "r²SCAN+U (U = 1 eV on uranium)", "starting_structure": "a calculated one from the Alexandria database"}, "values": {"sites": {"Rb": {"Vzz_1e21_V_per_m2": -0.87, "asymmetry": 0.0, "isotope": "87Rb", "quadrupole_coupling_size_MHz": 2.82, "highest_NQR_line_MHz": 1.41}, "Na": {"Vzz_1e21_V_per_m2": 0.085, "asymmetry": 0.0, "isotope": "23Na", "quadrupole_coupling_size_MHz": 0.214, "highest_NQR_line_MHz": 0.107}, "U": {"Vzz_1e21_V_per_m2": null}, "Cl": {"Vzz_1e21_V_per_m2": 3.84, "asymmetry": 0.44, "Vzz_axis": "towards a neighbouring U", "isotope": "35Cl", "quadrupole_coupling_size_MHz": 7.6, "highest_NQR_line_MHz": 3.92}}}, "ground_state": {"method": "r²SCAN+U", "program": "dft", "energy_above_hull_meV_per_atom": 0, "magnetic_order": "ferromagnetic", "kind_of_order_is_decided_in_this_method": false}, "notes_on_the_results": {"notes": ["In 10²¹ V/m², Vzz comes out as +7.1 (asymmetry 0.00) at U. That isn't given as a value, since the f shell may be partly filled, and this calculation can't be relied on for which of its orbitals are filled.", "By Löwdin's projections, Cl's p orbital along the axis of Vzz holds 1.76 electrons, and the two across it 1.86 each on average. These counts move charge from anions to cations, so they compare only between sites with like neighbours, and to about 0.03 electron. In our tests an imbalance of under 0.2 electron followed the gradient poorly.", "The remaining notes are on the crystal's structure and ground state.", "The magnetic order is undecided, since the lowest states are too close to rank with confidence. The spins lie 7.1 Å or more apart and hardly couple, so they would be paramagnetic at all but the lowest temperatures.", "The electrons with a U may settle in several states, and this is the lowest that a search found in this cell."]}, "run_times": {"this_property": ["r²SCAN+U single point with electric field gradients (18 atoms, 75 k-points, spin-polarised): 17 s on 16 vCPUs (AMD EPYC).", "r²SCAN+U single point (18 atoms, 75 k-points, spin-polarised): 35 s on 16 vCPUs (Intel Xeon).", "Together these used 14 vCPU-minutes."]}}